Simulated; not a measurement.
{"formula": "RbHfF5", "space_group": "Cmce", "property": "lattice thermal conductivity", "of": {"temperature_K": 600}, "method": {"name": "the phonons' Boltzmann equation by relaxation times, with three-phonon and isotope scattering, and wave-like tunnelling between branches, on forces from r²SCAN", "program": "The DFT code and phono3py 4.13, with our own scripts for the force constants", "known_error": "In our tests near 300 K, some in PBEsol, crystals that were too anharmonic for this method or had imaginary modes came out at 0.3 to 4 times the measured value."}, "notes": ["An element's sites are numbered in the order in which the structure lists them.", "Wavevectors q are in the reciprocal axes of the conventional cell.", "The values leave out spin–orbit coupling.", "The remaining notes are on the crystal's structure and ground state.", "The gap of a halide in r²SCAN is typically 25 to 35% too narrow, by our tests."], "caution": "Some of these results are doubtful; see the notes after them.", "structure": {"cell": {"a": 13.326, "b": 7.921, "c": 7.917}, "sites": [["Rb", "8d", 0.2033, 0, 0], ["Hf", "8f", 0, 0.1621, 0.3385], ["F", "8d", 0.4121, 0, 0], ["F", "8f", 0, 0.063, 0.7907], ["F", "8f", 0, 0.2096, 0.0643], ["F", "16g", 0.1443, 0.2142, 0.2895]], "relaxed_in": "r²SCAN", "starting_structure": "a measured one from the Crystallography Open Database"}, "values": {"conductivity_W_per_m_K": null}, "ground_state": {"method": "r²SCAN", "program": "dft", "energy_above_hull_meV_per_atom": 0, "magnetic_order": "none"}, "notes_on_the_results": {"notes": ["The conductivity isn't settled, since the fitted force constants give imaginary phonons, among them a long sound wave of 4i cm⁻¹ at q = (0, 1/5, 0) (in the Brillouin zone of Cmce), moving the atoms mostly along a, with 49% of its kinetic energy on Hf, 28% on F (12% on F4) and 23% on Rb, which may be the fit's error or a real instability.", "With the imaginary modes simply left out, phono3py gives 0.92 W/(m K) at 600 K, as a mean over directions, with principal values from 0.60 to 1.1. That is by relaxation times and tunnelling, and without four-phonon scattering. It may be far off, and counts as no value. In our test in DFT, five real crystals with modes of up to 110i cm⁻¹ came out at 0.3 to 1.9 times their measured conductivities.", "In its harmonic spectrum, by frozen waves, a mode at Γ or on the zone's boundary is too soft, beside the calculation's noise, to be sure of its frequency or that it's real.", "The remaining notes are on the crystal's structure and ground state.", "The crystal's relaxation began in space group P2_1/c with 28 atoms in the primitive cell, and ended within 0.03 Å of the higher symmetry of space group Cmce."]}, "run_times": {"this_property": ["Drawing of randomly displaced supercells: 2 s on 4 vCPUs (AMD EPYC).", "r²SCAN single point, 52 runs: from 11 s (112 atoms, 2 k-points) to 59 s (140 atoms, 2×2×2 k-mesh) on 16 vCPUs (AMD EPYC), summing to 20 min.", "r²SCAN single point, 2 runs (84 atoms, 2 k-points): 22 to 23 s each on 4 vCPUs (AMD EPYC).", "r²SCAN DFPT permittivity and Born charges with their ground state (28 atoms, 3×3×3 k-mesh, further k-points of its own for the field's response): 33 s on 16 vCPUs (AMD EPYC).", "phono3py, harmonic phonons, after a fit of force constants to given forces (28 atoms, 150 q-points): 1.8 min on 16 vCPUs (AMD EPYC).", "phono3py, phonon Boltzmann transport by relaxation times with three-phonon scattering, after a fit of force constants to given forces (28 atoms, 150 q-points): 2.9 min on 16 vCPUs (AMD EPYC).", "Together these used 6.8 vCPU-hours."]}}